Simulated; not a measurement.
{"formula": "Sr2Ca3P4", "space_group": "P2_1/c", "property": "Seebeck coefficient against doping and temperature", "of": {"carriers": "electrons"}, "method": {"name": "Boltzmann equation at a constant relaxation time, on HSE06's bands with spin–orbit coupling, as our own script fitted them to its levels and r²SCAN's", "program": "The DFT code and BoltzTraP2 26.3.1", "known_error": "In our only tests with gaps over 1 eV in r²SCAN, on three oxides and TiCoSb, whose gaps reach 2.2 eV, it fell short of all 14 measured coefficients, typically by a third."}, "notes": ["BoltzTraP2 interpolated the bands from 588 k-points that symmetry leaves distinct, and misses further points near the edges by about 3 meV.", "Each mass is that of one parabolic band with as many electrons and the same conductivity or Seebeck coefficient.", "While one sign of carrier conducts, the coefficient depends on how the relaxation time changes with energy, and not on its length. The second set of values has scattering in proportion to the density of states, which in doped crystals missed measurements by more, nearly always falling short, and sometimes had the wrong sign.", "The highest power factor is sought among the dopings of 10¹⁷ to 10²¹ per cm³ that give the coefficient the carriers' own sign, and leave the Fermi level within 0.5 eV of the gap.", "Doping only moves the Fermi level in the static crystal's bands, which is crude at 10²¹ per cm³. Phonon drag and polarons are left out, and whether the crystal can be so doped or so heated isn't calculated.", "The remaining notes are on the crystal's structure and ground state.", "The gap in r²SCAN is typically 20 to 30% too narrow, by our tests."], "caution": "Some of these results are doubtful; see the notes after them.", "structure": {"cell": {"a": 8.281, "b": 7.725, "c": 7.675, "beta": 113.98}, "sites": [["Sr", "4e", 0.3084, 0.1805, 0.4505], ["Ca", "2a", 0, 0, 0], ["Ca", "4e", 0.2844, 0.6518, 0.2859], ["P", "4e", 0.0054, 0.106, 0.6074], ["P", "4e", 0.3939, 0.5364, 0.6762]], "relaxed_in": "r²SCAN", "starting_structure": "a guess, made by putting other elements into another crystal's structure, and relaxing or resizing it with learned potentials"}, "values": {"net_doping_per_cm3": [1e+18, 1e+19, 1e+20, 1e+21], "seebeck_coefficient_microvolt_per_K": {"300 K": [-708, -509, -312, -116], "600 K": [-755, -556, -357, -155], "900 K": [-772, -577, -378, -174]}, "seebeck_coefficient_with_scattering_by_density_of_states_microvolt_per_K": {"300 K": [-692, -494, -302, -134], "600 K": [-775, -577, -379, -182], "900 K": [-797, -602, -404, -201]}, "seebeck_coefficient_by_axis_microvolt_per_K": {"best conducting": {"300 K": [-708, -510, -312, -117], "600 K": [-756, -558, -359, -156], "900 K": [-776, -578, -379, -175]}, "second": {"300 K": [-709, -511, -313, -117], "600 K": [-756, -557, -358, -156], "900 K": [-773, -578, -379, -175]}, "third": {"300 K": [-675, -476, -277, -68], "600 K": [-708, -510, -310, -102], "900 K": [-676, -531, -332, -128]}}, "conductivity_over_relaxation_time_1e18_per_ohm_m_s": {"300 K": [0.033, 0.33, 3.3, 31], "600 K": [0.031, 0.31, 3.1, 30], "900 K": [0.029, 0.29, 2.9, 28]}, "conductivity_over_relaxation_time_by_axis_1e18_per_ohm_m_s": {"best conducting": {"300 K": [0.049, 0.49, 4.9, 47], "600 K": [0.046, 0.46, 4.6, 45], "900 K": [0.044, 0.44, 4.4, 42]}, "second": {"300 K": [0.046, 0.46, 4.6, 44], "600 K": [0.044, 0.43, 4.3, 42], "900 K": [0.041, 0.41, 4.1, 40]}, "third": {"300 K": [0.0035, 0.035, 0.34, 2.6], "600 K": [0.0023, 0.023, 0.23, 1.8], "900 K": [0.0018, 0.018, 0.17, 1.4]}}, "undoped_seebeck_coefficient_microvolt_per_K": {"900 K": -226}, "undoped_seebeck_coefficient_with_scattering_by_density_of_states_microvolt_per_K": {"900 K": -51}, "undoped_seebeck_coefficient_by_axis_microvolt_per_K": {"best conducting": {"900 K": 1}, "second": {"900 K": -802}, "third": {"900 K": 350}}, "undoped_conductivity_over_relaxation_time_1e18_per_ohm_m_s": {"900 K": 0.0021}, "undoped_conductivity_over_relaxation_time_by_axis_1e18_per_ohm_m_s": {"best conducting": {"900 K": 0.0033}, "second": {"900 K": 0.0022}, "third": {"900 K": 0.0009}}, "undoped_carriers_of_each_sign_per_cm3": {"900 K": 4.4e+16}, "fermi_level_above_the_conduction_band_bottom_eV": {"300 K": [-0.15, -0.09, -0.03, 0.05], "600 K": [-0.35, -0.23, -0.11, 0.04], "900 K": [-0.56, -0.38, -0.2, 0.01]}, "conductivity_mass_in_electron_masses": {"300 K": [0.85, 0.85, 0.86, 0.9], "600 K": [0.92, 0.92, 0.92, 0.95], "900 K": [0.97, 0.97, 0.98, 1.0]}, "seebeck_mass_in_electron_masses": {"300 K": [5.3, 5.3, 5.2, 4.3], "600 K": [3.8, 3.8, 3.7, 3.2], "900 K": [3.0, 3.0, 2.9, 2.5]}, "highest_power_factor_over_relaxation_time_1e10_W_per_m_K2_s": {"300 K": 49, "600 K": 73, "900 K": 85}, "doping_at_that_power_factor_per_cm3": {"300 K": 5e+20, "600 K": 7e+20, "900 K": 9e+20}, "seebeck_coefficient_at_that_power_factor_microvolt_per_K": {"300 K": -174, "600 K": -182, "900 K": -188}, "gap_of_these_bands_eV": 1.53}, "ground_state": {"method": "r²SCAN", "program": "dft", "energy_above_hull_meV_per_atom": 0, "magnetic_order": "none"}, "notes_on_the_results": {"notes": ["The bands are r²SCAN's, corrected by a fit to HSE06's own levels at 36 k-points. Near the edges the fit misses a point that is left out of it by about 4 meV, on average.", "The bands have a gap of 1.53 eV, against a gap of 1.12 eV in r²SCAN with spin–orbit coupling.", "Within 0.3 eV of their bottom, the conduction bands have minima at the zone-boundary point k = (0, 0.5, 0) (one valley, shared by 2 bands). Here k is in the reciprocal axes of the conventional cell. Valleys with a barrier of under 15 meV between them count as one.", "The undoped values hang on the gap, and the coefficient above all on the assumption that electrons and holes have the same relaxation time. At 900 K they hold only for a perfect crystal, since a real one's defects can outnumber so few carriers. At 300 and 600 K the gap is too wide for the sums to give them.", "The values without an axis are for grains of all orientations side by side. In so low a symmetry the axes are the conductivity's principal ones, which are found anew at each doping and temperature. It can conduct under 5% as well along the third as it does at best, so the coefficient there is of little use."]}, "run_times": {"this_property": ["r²SCAN+SOC single point with band energies, 11 runs (18 atoms, 3×3×3 k-mesh): from 12 s (bands at 6 k-points) to 79 s (bands at 87 k-points) on 16 vCPUs (AMD EPYC), summing to 9.6 min.", "Gaussian-process model of a hybrid's correction to the bands, 3 runs: 4 s each on 4 vCPUs (Intel Xeon), summing to 12 s.", "HSE06+SOC single point with band energies, 3 runs (18 atoms, 12 k-points, light settings): from 72 s (bands at 9 k-points) to 93 s (bands at 12 k-points) on 32 vCPUs (AMD EPYC), summing to 4.0 min.", "BoltzTraP2, band interpolation and Boltzmann transport (18 atoms, 15 bands, 588 irreducible k-points): 14 s on 4 vCPUs (Intel Xeon).", "BoltzTraP2, band interpolation and search for valleys (18 atoms, 15 bands, 588 irreducible k-points): 11 s on 4 vCPUs (Intel Xeon).", "Together these used 4.7 vCPU-hours."]}}